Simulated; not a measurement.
{"formula": "NiHCl4", "space_group": "P-1", "property": "orbital make-up of the electronic states", "method": {"name": "r²SCAN+U+rVV10 (U = 2.4 eV on Ni), with Löwdin's projections of the states", "program": "our DFT code", "known_error": "In our tests on eleven compounds of Cr to Ni, VASP's U, which acts on other orbitals than our DFT code's, gave the d states 1 to 9 points more of the valence edge, in one made the lowest empty state another band's, and moved the d states' centre up by up to 0.4 eV and the anion's p down by up to 0.6 in the five where those were compared, while another choice of orbitals often changes a share by 10 to 60% of itself."}, "notes": ["Our DFT code projects the states on free atoms' orbitals, made orthogonal by Löwdin's method, and our own script averages over energy, so counts and shares are approximate.", "A shell's centre is the mean energy of the middle 80% of its filled states, over all its element's atoms, and its marks are the means around their 10% and 90% points. Its count includes its share of the bonds, so a formally empty shell has one too.", "Energies are from the valence-band top, and states are counted down to −12 eV, or −17 for Cl 3p. A shell may have gaps between its marks, so its centre is a mean and needn't be a level. Weight in a distant band can pull a mark far out, and the centre too.", "The U lowers the filled states of the shell that it acts on and raises the empty ones, so these figures depend on its size.", "The shares of the highest filled and the lowest empty state are means over any states that are degenerate with them. Those within 0.3 eV can differ, since a flatter band nearby can outweigh that state.", "The rest of the states lies in shells that aren't named, such as most elements' outer s, or in no orbital, as between the atoms. Most metals' empty p shells aren't projected on, so their neighbours' counts and shares take in part of that weight.", "The remaining notes are on the crystal's structure and ground state.", "In our tests on five chlorides and bromides, the gap in r²SCAN with a U was up to 1.5 eV too narrow.", "r²SCAN+U+rVV10 can choose the wrong magnetic order, or give one to a crystal that really has none."], "caution": "The crystal's structure or ground state is in some doubt; see the notes after the results.", "structure": {"cell": {"a": 6.272, "b": 6.183, "c": 7.192, "alpha": 108.72, "beta": 100.01, "gamma": 94.22}, "sites": [["Ni", "2i", 0.2341, 0.4381, 0.4052], ["H", "2i", 0.2009, 0.9316, 0.1852], ["Cl", "2i", -0.0019, 0.5848, 0.152], ["Cl", "2i", 0.0889, 0.7724, 0.5747], ["Cl", "2i", 0.2977, 0.0922, 0.1364], ["Cl", "2i", 0.4681, 0.3636, 0.6573]], "relaxed_in": "r²SCAN+U+rVV10 (U = 2.4 eV on Ni)", "starting_structure": "a calculated one from the Alexandria database"}, "values": {"filled_shells": {"Ni 3d": {"electrons_per_atom": 8.3, "centre_eV": -3.04, "lower_mark_eV": -4.9, "upper_mark_eV": -1.1}, "H 1s": {"electrons_per_atom": 0.4, "centre_eV": -6.14, "lower_mark_eV": -6.3, "upper_mark_eV": -5.0}, "Cl 3p": {"electrons_per_atom": 5.3, "centre_eV": -2.37, "lower_mark_eV": -5.5, "upper_mark_eV": -0.5}}, "shares_within_0.3_eV_of_the_valence_band_top_percent": {"Cl 3p": 86, "Ni 3d": 14, "the rest": 1}, "shares_within_0.3_eV_of_the_conduction_band_bottom_percent": {"Cl 3p": 92, "Ni 3d": 3, "the rest": 6}, "shares_of_the_highest_filled_state_percent": {"Cl 3p": 86, "Ni 3d": 13, "the rest": 1}, "shares_of_the_lowest_empty_state_percent": {"Cl 3p": 90, "Ni 3d": 4, "the rest": 6}}, "ground_state": {"method": "r²SCAN+U+rVV10", "program": "our DFT code", "energy_above_hull_meV_per_atom": 78, "magnetic_order": "antiferromagnetic"}, "notes_on_the_results": {"notes": ["The remaining notes are on the crystal's structure and ground state.", "The crystal's relaxation moved far from the starting structure."]}, "run_times": {"this_property": ["Our DFT code, r²SCAN+U+rVV10 single point with density of states (24 atoms, 48 k-points, 405-point k-mesh for the density of states, spin-polarised): 6.6 min on 16 vCPUs (Intel Xeon)."]}}